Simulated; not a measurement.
{"material": "amorphous SiO₂/largely crystalline HfO₂ with an oxide layer of 75% Mg and 25% W", "family": "dipole layers between amorphous silica and largely crystalline hafnia", "design": {"dopant": "Mg", "codopant": "W", "share": 25}, "added_cations_1e14_per_cm2": {"Mg": 5.44, "W": 1.81}, "method": "Learned potentials made this structure. NEP89 quenched the two films, and PET-MAD relaxed them, and then, with every mass set to 25 u, melted the middle of the stack at 5000 K, held it at 3200 K for 4.5 ps, cooled it to 1400 K in 9 ps and then to 100 K, and relaxed it. r²SCAN at 500 eV (PAW, Γ point, dipole correction) then relaxed it for up to 12 steps, towards 0.12 eV/Å. Atoms tagged 0 stayed where the potentials put them, and those tagged 2 moved as one body. The undoped stacks' and crystalline oxides' values were calculated beforehand in the DFT code, with the same PAW files. A threshold shift is the vacuum step of a blank, which is the same stack with a layer of HfO₂, less this stack's.", "check_against_measurements": "This method missed its check: for six elements, differences between mean shifts were 0.32 V off, where 0.25 was allowed and predicting no change gives 0.44. That supports a large change's direction, and not its size. The other quantities are unchecked. No measured shift was compared for W.", "limits": "There is no silicon channel, gate metal or fixed charge, and the layer was put at the interface by hand. The potentials have no explicit long-range electrostatics. PET-MAD's energies favour large dipoles more than r²SCAN's do, so it probably exaggerates differences between layers. The slab's free faces can set its gap. The melt's height is fixed by an assumed volume for each oxide, which the added thickness mostly repeats.", "note": "This is one small glass. Its step scatters from glass to glass by 0.6 to 1.2 V, depending on the layer, so only the mean of many is a prediction. A state's shares are as the DFT code divides it among the atoms, and another division would give other shares.", "zero_of_the_shifts": "The blank only adds HfO₂ to HfO₂, which should shift nothing, yet its vacuum step lies 0.26 ± 0.05 V from that of the stack with no layer, for an unknown cause. So the zero of these shifts is unsure by about that much, and those from the blank were mostly more negative than the measured ones. This layer's mean shift is negative from the blank and positive from the stack with no layer, so the calculation doesn't show which way it moves a threshold.", "threshold_shift_of_all_cells_V": {"mean": -0.252, "standard_error": 0.067, "cells": 127, "mean_from_the_stack_with_no_layer": 0.016}, "r2SCAN": {"vacuum_step_hafnia_less_silica_eV": -0.123, "slab_gap_eV": 3.114, "highest_filled_state_shares": {"O": 0.95, "Si": 0.0, "Hf": 0.05, "Mg": 0.0, "W": 0.0}, "lowest_empty_state_shares": {"O": 0.38, "Si": 0.0, "Hf": 0.08, "Mg": 0.02, "W": 0.52}, "threshold_shift_V": -2.263, "largest_force_left_eV_per_angstrom": 0.099, "dopants": {"Mg": {"effective_coordination_number": 4.12, "oxygen_bond_angstrom": 1.987, "share_of_its_oxygens_on_Si": 0.52, "share_of_its_oxygens_on_Hf": 0.48}, "W": {"effective_coordination_number": 4.54, "oxygen_bond_angstrom": 1.83, "share_of_its_oxygens_on_Si": 0.0, "share_of_its_oxygens_on_Hf": 0.7}}, "Si_O_Si_bridges": 42, "oxygens_on_one_Si": 12, "O_O_bonds": 0}, "structure_from_the_learned_potentials": {"cell_angstrom": [10.5, 10.5, 29.0], "elements": "O Si Si Si O O O Si O O O Si Si O Si O Si Si Si O Si O O Si O O O Si Si O O O O O Si O O Si O O Si O O O O Si O O Si O O O O Si O Si O O O Si Si O O Si O O O O O O O O Hf O O Hf O O O O Hf O O Hf Hf O Hf O O O Hf O Hf O O O O O Hf O Hf O O O Hf O O Hf O O Hf Hf O O Hf O O O O Hf Hf O O O O Hf O Hf O O Hf O O O Hf O O O Hf O Hf O O Hf O O O Mg Mg O O W Mg Mg O Mg O O O W O O O Mg", "tags": "11100011111001000110111001011001110001011000001100101011000001110010000121212211121221122211111221212111221211112122221122111122221211222222112111111111111111111111", "positions_angstrom": [[10.075, 9.619, 15.631], [5.378, 4.628, 10.908], [6.34, 7.32, 9.356], [1.159, 3.825, 6.124], [6.919, 7.622, 6.14], [6.469, 1.469, 6.361], [10.414, 4.366, 10.193], [9.184, 3.783, 11.175], [1.716, 0.758, 13.262], [9.643, 2.705, 12.224], [5.214, 7.752, 15.393], [8.874, 3.632, 6.449], [10.361, 4.846, 8.625], [5.426, 1.905, 13.122], [3.841, 4.795, 5.928], [1.033, 4.197, 7.711], [7.846, 0.888, 7.038], [8.279, 1.4, 9.985], [4.427, 9.645, 10.221], [4.77, 3.497, 5.529], [8.067, 5.709, 13.419], [9.742, 0.797, 10.18], [8.348, 4.977, 11.937], [8.081, 8.376, 7.023], [1.217, 0.791, 8.361], [10.425, 4.593, 16.426], [1.856, 8.238, 7.541], [2.865, 7.715, 12.211], [0.468, 10.476, 9.55], [8.982, 2.022, 6.743], [10.392, 9.069, 8.993], [6.012, 3.127, 10.881], [5.643, 8.578, 10.064], [7.967, 4.488, 14.564], [2.26, 1.358, 7.258], [3.602, 4.779, 7.527], [3.718, 9.927, 8.751], [1.689, 2.232, 13.911], [2.317, 4.683, 5.335], [8.349, 3.006, 9.956], [5.862, 1.657, 11.582], [7.567, 8.204, 8.583], [1.594, 2.268, 6.109], [10.159, 4.002, 5.498], [4.715, 6.122, 5.606], [6.066, 3.047, 6.412], [3.95, 7.184, 13.295], [4.92, 0.614, 10.755], [0.318, 7.854, 8.017], [0.245, 6.421, 8.79], [1.389, 10.256, 10.853], [8.157, 9.908, 6.482], [1.652, 8.599, 12.969], [4.162, 3.597, 8.469], [2.431, 3.23, 12.824], [5.186, 6.685, 14.204], [7.372, 3.883, 5.888], [3.384, 2.216, 8.07], [7.768, 0.681, 8.624], [3.17, 9.232, 7.375], [5.41, 7.195, 6.616], [4.009, 4.247, 9.955], [6.199, 5.962, 10.389], [1.053, 10.051, 12.436], [5.585, 6.609, 8.131], [2.811, 0.039, 6.482], [3.543, 8.918, 11.339], [9.612, 7.793, 6.896], [8.996, 4.578, 7.772], [4.389, 8.449, 6.684], [5.712, 3.369, 7.984], [5.047, 5.193, 14.976], [4.292, 0.046, 23.236], [5.35, 2.765, 15.628], [5.765, 0.047, 21.851], [2.585, 10.421, 19.285], [3.0, 8.803, 23.608], [8.285, 7.045, 21.657], [0.235, 7.458, 18.599], [7.444, 9.557, 15.408], [9.959, 8.942, 19.457], [8.288, 3.546, 21.658], [2.066, 1.99, 19.94], [4.292, 3.546, 23.239], [6.877, 5.299, 22.142], [4.748, 3.557, 18.092], [9.134, 3.202, 15.579], [5.76, 7.047, 21.849], [0.193, 1.796, 23.659], [0.193, 8.797, 23.661], [4.25, 3.506, 13.996], [7.019, 0.801, 17.24], [7.936, 3.461, 19.452], [7.007, 1.769, 19.934], [2.498, 4.819, 14.896], [3.039, 0.047, 21.65], [5.44, 8.795, 23.664], [1.544, 8.816, 20.146], [9.544, 3.546, 23.239], [4.548, 0.203, 15.998], [1.626, 5.301, 22.137], [0.365, 0.148, 19.042], [6.562, 6.241, 17.41], [7.732, 3.617, 17.32], [1.63, 1.798, 22.136], [0.508, 7.05, 21.846], [10.004, 9.923, 12.849], [6.88, 1.796, 22.144], [4.6, 4.714, 12.322], [6.902, 8.746, 20.048], [3.823, 1.765, 16.891], [6.012, 6.97, 19.24], [5.764, 3.547, 21.852], [6.995, 5.252, 19.938], [1.629, 8.799, 22.134], [0.514, 0.048, 21.845], [0.191, 5.298, 23.662], [5.438, 5.298, 23.665], [1.799, 5.219, 19.985], [3.137, 3.868, 19.462], [9.542, 7.047, 23.238], [8.29, 0.04, 21.658], [5.796, 8.693, 17.908], [4.225, 6.162, 19.356], [6.591, 6.476, 13.4], [6.36, 10.472, 18.889], [3.037, 3.549, 21.655], [9.547, 0.044, 23.238], [8.251, 5.299, 23.612], [8.253, 1.799, 23.613], [0.637, 2.067, 18.303], [2.997, 5.303, 23.608], [2.162, 3.352, 17.783], [8.212, 1.414, 14.845], [6.878, 8.797, 22.142], [3.033, 7.056, 21.652], [0.512, 3.549, 21.846], [3.001, 1.8, 23.607], [4.289, 7.048, 23.237], [5.441, 1.796, 23.664], [2.29, 7.093, 19.221], [4.469, 0.697, 18.804], [8.251, 8.796, 23.615], [5.991, 4.405, 16.754], [9.15, 6.782, 13.796], [0.954, 7.08, 15.318], [8.652, 9.495, 17.987], [2.534, 4.667, 11.486], [10.317, 8.232, 14.102], [2.183, 0.774, 17.472], [2.9, 2.258, 15.043], [8.723, 10.473, 16.353], [6.831, 7.953, 16.402], [4.24, 8.914, 16.66], [9.677, 1.597, 16.905], [8.987, 1.084, 12.98], [2.264, 6.509, 11.401], [2.456, 6.113, 17.414], [7.409, 1.018, 11.379], [1.42, 5.579, 16.054], [0.29, 2.628, 14.579], [9.818, 3.164, 19.254], [3.117, 8.72, 18.265], [6.217, 0.92, 15.23]]}, "structure_after_r2SCAN": {"cell_angstrom": [10.5, 10.5, 29.0], "elements": "O Si Si Si O O O Si O O O Si Si O Si O Si Si Si O Si O O Si O O O Si Si O O O O O Si O O Si O O Si O O O O Si O O Si O O O O Si O Si O O O Si Si O O Si O O O O O O O O Hf O O Hf O O O O Hf O O Hf Hf O Hf O O O Hf O Hf O O O O O Hf O Hf O O O Hf O O Hf O O Hf Hf O O Hf O O O O Hf Hf O O O O Hf O Hf O O Hf O O O Hf O O O Hf O Hf O O Hf O O O Mg Mg O O W Mg Mg O Mg O O O W O O O Mg", "tags": "11100011111001000110111001011001110001011000001100101011000001110010000121212211121221122211111221212111221211112122221122111122221211222222112111111111111111111111", "positions_angstrom": [[10.584, 9.695, 15.523], [5.521, 4.617, 10.827], [6.374, 7.307, 9.339], [1.159, 3.825, 6.124], [6.919, 7.622, 6.14], [6.469, 1.469, 6.361], [10.474, 4.354, 10.168], [9.271, 3.788, 11.154], [2.002, 0.678, 13.22], [9.706, 2.744, 12.238], [5.635, 7.891, 15.179], [8.874, 3.632, 6.449], [10.361, 4.846, 8.625], [5.665, 1.902, 13.063], [3.841, 4.795, 5.928], [1.033, 4.197, 7.711], [7.846, 0.888, 7.038], [8.346, 1.4, 9.949], [4.48, 9.66, 10.194], [4.77, 3.497, 5.529], [8.214, 5.77, 13.349], [9.798, 0.792, 10.19], [8.49, 5.022, 11.889], [8.081, 8.376, 7.023], [1.217, 0.791, 8.361], [10.893, 4.562, 16.294], [1.856, 8.238, 7.541], [3.015, 7.721, 12.187], [0.51, 10.459, 9.55], [8.982, 2.022, 6.743], [10.392, 9.069, 8.993], [6.108, 3.102, 10.791], [5.651, 8.548, 10.044], [8.131, 4.584, 14.541], [2.26, 1.358, 7.258], [3.602, 4.779, 7.527], [3.718, 9.927, 8.751], [2.092, 2.184, 13.791], [2.317, 4.683, 5.335], [8.436, 3.001, 9.938], [5.971, 1.645, 11.516], [7.567, 8.204, 8.583], [1.594, 2.268, 6.109], [10.159, 4.002, 5.498], [4.715, 6.122, 5.606], [6.066, 3.047, 6.412], [4.105, 7.221, 13.275], [5.012, 0.624, 10.689], [0.318, 7.854, 8.017], [0.245, 6.421, 8.79], [1.496, 10.253, 10.797], [8.157, 9.908, 6.482], [1.771, 8.556, 12.912], [4.162, 3.597, 8.469], [2.818, 3.099, 12.641], [5.421, 6.758, 14.087], [7.372, 3.883, 5.888], [3.384, 2.216, 8.07], [7.768, 0.681, 8.624], [3.17, 9.232, 7.375], [5.41, 7.195, 6.616], [4.101, 4.267, 9.943], [6.358, 5.931, 10.309], [1.243, 10.033, 12.393], [5.585, 6.609, 8.131], [2.811, 0.039, 6.482], [3.634, 8.985, 11.364], [9.612, 7.793, 6.896], [8.996, 4.578, 7.772], [4.389, 8.449, 6.684], [5.712, 3.369, 7.984], [5.327, 5.309, 14.907], [4.988, 0.156, 22.972], [5.794, 2.878, 15.439], [6.461, 0.157, 21.587], [3.15, 10.532, 19.06], [3.696, 8.913, 23.344], [8.981, 7.155, 21.392], [0.746, 7.615, 18.389], [7.989, 9.633, 15.156], [10.51, 9.094, 19.28], [8.984, 3.656, 21.394], [2.676, 2.108, 19.675], [4.988, 3.656, 22.974], [7.573, 5.409, 21.878], [5.367, 3.685, 17.911], [9.546, 3.267, 15.352], [6.456, 7.157, 21.585], [0.889, 1.906, 23.395], [0.889, 8.908, 23.397], [4.554, 3.583, 13.934], [7.504, 0.912, 16.982], [8.568, 3.581, 19.206], [7.67, 1.861, 19.67], [2.836, 4.853, 14.582], [3.735, 0.157, 21.386], [6.136, 8.905, 23.4], [2.125, 8.924, 19.893], [10.24, 3.656, 22.975], [5.055, 0.306, 15.766], [2.322, 5.411, 21.873], [0.923, 0.292, 18.828], [7.175, 6.341, 17.115], [8.283, 3.671, 17.104], [2.326, 1.908, 21.871], [1.204, 7.16, 21.582], [10.192, 9.927, 12.779], [7.576, 1.906, 21.88], [4.825, 4.78, 12.26], [7.579, 8.842, 19.789], [4.406, 1.837, 16.748], [6.654, 7.09, 18.96], [6.46, 3.657, 21.588], [7.641, 5.374, 19.669], [2.325, 8.909, 21.87], [1.21, 0.158, 21.581], [0.887, 5.408, 23.397], [6.134, 5.408, 23.4], [2.47, 5.337, 19.724], [3.743, 3.932, 19.21], [10.238, 7.157, 22.974], [8.986, 0.15, 21.394], [6.409, 8.808, 17.651], [4.839, 6.399, 19.006], [6.756, 6.517, 13.188], [6.981, 10.569, 18.672], [3.733, 3.659, 21.39], [10.243, 0.154, 22.974], [8.947, 5.409, 23.348], [8.949, 1.909, 23.349], [1.205, 2.172, 18.015], [3.693, 5.413, 23.344], [2.767, 3.448, 17.514], [8.624, 1.511, 14.665], [7.574, 8.907, 21.878], [3.729, 7.166, 21.388], [1.208, 3.659, 21.582], [3.697, 1.91, 23.343], [4.985, 7.159, 22.973], [6.137, 1.906, 23.4], [2.861, 7.218, 18.934], [5.057, 0.786, 18.575], [8.947, 8.906, 23.35], [6.572, 4.518, 16.499], [9.257, 6.867, 13.778], [1.168, 7.002, 15.099], [9.166, 9.725, 17.842], [2.785, 4.689, 11.544], [10.505, 8.263, 14.049], [2.74, 0.859, 17.257], [3.295, 2.266, 14.92], [9.206, 10.587, 16.166], [7.329, 8.015, 16.067], [4.797, 9.056, 16.479], [10.189, 1.702, 16.651], [9.136, 1.028, 12.802], [2.464, 6.515, 11.342], [2.892, 6.247, 17.115], [7.501, 0.986, 11.325], [1.827, 5.588, 15.839], [0.716, 2.737, 14.369], [10.446, 3.293, 18.993], [3.686, 8.851, 18.034], [6.666, 1.025, 14.999]]}, "run_times": ["melt and quench of 2 cells with the learned potential PET-MAD, 64 runs (164 atoms): 1,999 to 5,488 s each on 4 vCPUs (AMD EPYC, Intel Xeon).", "r²SCAN relaxation, 128 runs (164 atoms): 104 to 896 s each on 16 vCPUs (AMD EPYC, Intel Xeon).", "HSE06 single point, 4 runs (164 atoms): 408 to 715 s each on 16 vCPUs (AMD EPYC, Intel Xeon)."]}